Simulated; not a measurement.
{"formula": "Mg2Cu2In", "space_group": "P4/mbm", "property": "optical response and colour of a metal", "method": {"name": "r²SCAN", "program": "dft", "known_error": "In our tests on 21 metals, its reflectance near 633 nm missed the measured one by 4 percentage points in the median, but by 19 to 28 in copper, TiN and AuAl₂, and in an earlier test by 38 in VN."}, "notes": ["The spectrum is that of independent particles, without local fields or spin–orbit coupling. The free electrons' damping isn't calculated, but taken as 0.1 eV. The transitions between bands are smeared by 0.1 eV, and their lifetimes, which would smooth peaks and dips, are left out.", "A reflectance is a flat surface's at normal incidence, and the colour is that of its mirror reflection in daylight. They and ε are means over polarisations. The film is free-standing and has that mean ε, and the sunlight is AM1.5G. The sphere is far smaller than the wavelength, and a value for a range is a mean over photon energy.", "r²SCAN puts the filled d bands of Cu too high, so any transitions from them begin too low, in a true metal by some tenths of an eV.", "The lowest plasmon is taken as the first energy at which ε₁ rises through zero with an ε₂ under 2, or under 5 if that zero is sharp. The strongest peak of energy loss can lie far higher. Over 8 eV ε₁ often grazes zero, so the plasmon can be many eV wide, and another zero could have counted. Its energy hasn't been tested against measurement."], "values": {"unscreened_plasma_energy_of_free_electrons_eV": 6.42, "least_unscreened_plasma_energy_over_polarisations_eV": 5.79, "polarisation_of_plasmon_and_onset": "along c", "lowest_plasmon_eV": 11.39, "interband_onset_eV": null, "reflectance_percent": {"450 nm": 81, "550 nm": 84, "633 nm": 85, "650 nm": 84}, "permittivity_at_633_nm": {"ε1": -31, "ε2": 18}, "interband_ε2": {"0.5 eV": 109, "0.75 eV": 69, "1 eV": 52, "1.25 eV": 62, "1.5 eV": 42, "2 eV": 16, "3 eV": 6.0, "5 eV": 3.0}, "plasmonic_quality_−ε1/ε2_at_633_nm": 1.8, "colour_CIELAB": {"L*": 94, "a*": -1, "b*": 3, "C*": 3}, "sunlight_absorbed_by_an_opaque_piece_percent": 18, "daylight_through_a_10_nm_film_percent": 20, "width_of_hyperbolic_range_eV": 0.0, "absorption_of_a_small_sphere_in_water_um2_per_um3": {"400 to 700 nm": 10, "700 to 1350 nm": 1.7}, "mean_interband_ε2_from_800_to_2500_nm": 62}, "structure": {"cell": {"a": 6.995, "c": 3.509}, "sites": [["Mg", "4g", 0.1631, 0.6631, 0], ["Cu", "4h", 0.3726, 0.8726, 0.5], ["In", "2b", 0, 0, 0.5]], "relaxed_in": "r²SCAN", "starting_structure": "a calculated one from the Alexandria database"}, "ground_state": {"method": "r²SCAN", "program": "dft", "energy_above_hull_meV_per_atom": 36, "magnetic_order": "none"}, "notes_on_the_results": {"notes": ["The free electrons' plasma energy is 6.42 eV (5.8 across c and 7.5 along c). The plasmon is given for light polarised along c, where the crystal conducts best. With the transitions between bands, the lowest plasmon lies at 11.39 eV, where that polarisation's ε₁ rises through zero and ε₂, with the free electrons' part, is 0.70.", "For light polarised along c, the ε₂ of the transitions between bands is already over 1 at 0.3 eV, the lowest energy that is looked at, so no onset is given. A clear window, in which it stays under 1 just above the plasmon, is looked for only where the plasmon lies under 5 eV.", "The absorption of a small sphere of it in water has no strong, clear peak between 0.5 and 5 eV, but rises to 159 μm² per μm³ by 5 eV. The sphere's plasmon needs ε₁ near −3.5 and a small ε₂."]}, "run_times": {"this_property": ["r²SCAN single point with independent-particle optics (10 atoms, 350 k-points, 175-point k-mesh for the optics, 125 bands, k·p interpolation between the k-points): 74 s on 4 vCPUs (AMD EPYC)."]}}